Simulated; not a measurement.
{"formula": "K3Np2O7", "space_group": "C2", "property": "magnetic ground state among collinear orders", "method": {"name": "r²SCAN", "program": "dft", "known_error": "On compounds of Ce, Yb and the actinides in our tests, it told rightly whether a magnet has a net moment or is an antiferromagnet in 29 of 41, and gave moments to 30 of 43 that have no magnetic order."}, "notes": ["The moments are spins alone, and a site's is that within a sphere whose radius is about 0.4 of its atom's shortest bond.", "A label such as Np2 counts that element's sites, in the structure's order.", "A partly filled 5f shell has several states in r²SCAN, and a calculation can end in one that is up to 0.1 eV per atom above the lowest, with another gap and another ranking of the magnetic orders. An order of the 5f electrons can distort a crystal far more here than it really does: in our tests it strained a cubic one by 3.5%.", "The moments on neptunium are the spins alone, without the orbital moment, which opposes the spin and is usually as large or larger. The real moments on neptunium, and their order, may be quite different, or they may vanish.", "r²SCAN puts the filled 5f levels of neptunium too high and the empty ones too low, so the real gap may be much wider than r²SCAN's, as it was by 1.5 to 2 eV in our tests of three dioxides."], "caution": "Some of these results are doubtful; see the notes after them.", "values": {"magnetic_order": "antiferromagnetic", "kind_of_order_is_decided_in_this_method": true, "net_moment_μB_per_formula_unit": 0.0, "site_moments_μB": {"Np2": [1.62, -1.62], "Np1": [1.05, -1.05], "O7": [0.04, -0.04], "O2": [0.1, -0.1], "O1": [0.07, -0.07], "O6": [0.05, -0.05], "O4": [0.05, -0.05], "O5": [0.05, -0.05], "O3": [0.05, -0.05]}, "list_of_orders": [{"order": "spins opposed in all of the Np1–Np2 pairs at 4.25 Å, none at 4.30 Å, none of the Np1–Np1 pairs at 7.26 Å and none of the Np1–Np2 pairs at 7.28 Å", "energy_meV_per_magnetic_atom": -7.6}, {"order": "the ground state's order (spins opposed in all of the Np1–Np2 pairs at 4.25 Å, none at 4.30 Å, all of the Np1–Np1 pairs at 7.26 Å and all of the Np1–Np2 pairs at 7.28 Å)", "energy_meV_per_magnetic_atom": -7.6}, {"order": "spins opposed in all of the Np1–Np2 pairs at 4.25 Å, half at 4.30 Å, half of the Np1–Np1 pairs at 7.26 Å and none of the Np1–Np2 pairs at 7.28 Å", "energy_meV_per_magnetic_atom": -7.0}, {"order": "spins opposed in all of the Np1–Np2 pairs at 4.25 Å, all at 4.30 Å, none of the Np1–Np1 pairs at 7.26 Å and all of the Np1–Np2 pairs at 7.28 Å", "energy_meV_per_magnetic_atom": -2.8}, {"order": "parallel spins", "energy_meV_per_magnetic_atom": 0}]}, "structure": {"cell": {"a": 21.734, "b": 6.082, "c": 6.085, "beta": 90.14}, "sites": [["K", "4c", 0.0603, 0, 0.2488], ["K", "4c", 0.0602, 0.5011, 0.7507], ["K", "4c", 0.25, 0.0009, 0.2504], ["Np", "4c", 0.1518, 0.5006, 0.2504], ["Np", "4c", 0.1527, 0.0008, 0.7503], ["O", "4c", 0.0617, 0.4984, 0.2496], ["O", "4c", 0.0646, 0.9972, 0.7538], ["O", "4c", 0.1542, 0.2591, 0.4916], ["O", "4c", 0.1538, 0.7403, 0.4901], ["O", "4c", 0.1541, 0.7419, 0.0095], ["O", "4c", 0.1546, 0.2606, 0.0111], ["O", "4c", 0.2459, 0.0033, 0.7478]], "relaxed_in": "r²SCAN", "starting_structure": "a calculated one from the Alexandria database"}, "ground_state": {"method": "r²SCAN", "program": "dft", "energy_above_hull_meV_per_atom": null}, "notes_on_the_results": {"notes": ["By their coarse meshes of k-points, the list's energies can be several meV off.", "The crystal's structure is within 0.1 Å of space group Cmcm.", "The crystal's relaxation began in space group I4/mmm with 12 atoms in the primitive cell, and didn't keep that symmetry.", "Spins are opposed in all of the Np1–Np2 pairs at 4.25 Å and in none at 4.30 Å. The spins form alternating (100) layers, 4.2 to 6.6 Å apart. In the usual tetragonal axes of the undistorted crystal, they are (001) layers. The pairs that O bridges at over 140° are Np–O–Np at 4.25 Å (179°), all opposed; and Np–O–Np at 4.30 Å (177 to 178°), all parallel.", "This is the lowest state found from 20 collinear starts. The list's distances and energies, per Np, are from rougher runs with fewer k-points, on the structure relaxed from parallel spins. With the two compared states relaxed and with the full k-points, this state lies 7.6 meV per Np below parallel spins. The list leaves out further states, from −7.0 up.", "The f electrons can settle in several states here, and a plain start needn't reach the lowest. So after a first relaxation and search of the magnetic orders, the DFT code searched for it, on coarse settings and with no symmetry imposed. The r²SCAN structure and order were then found again, starting from that search's orbitals. A lower state may still exist, as in a larger cell. The starts and orders that this record tells of are the second search's. Each search of the orbitals was also tried with a negligible U, of 10⁻⁶ eV, which can change where it ends. The crystal isn't compared with competing phases, since their orbitals weren't searched in that way. The ground state wasn't run with spin–orbit coupling, since such a run can't be started from chosen orbitals here."]}}